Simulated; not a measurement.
{"formula": "K2CaVCl6", "space_group": "Fm-3m", "property": "relaxed structure and formation energy", "method": {"name": "r²SCAN+U+rVV10 (U = 1 eV on V)", "program": "dft", "known_error": "On oxides and halides with a U in our tests, it missed measured formation enthalpies by 0.03 eV per atom and volumes by 2% on average. Its competing phases and elements may have used any of our builds. Put on one zero, their energies agreed within 0.13 meV per atom in nine of ten, but about one magnetic run in fifty ended in another state."}, "notes": ["A learned potential took the relaxation's first steps, and DFT finished it. No distortion of lower symmetry was looked for, except any that an order of spins or orbitals brings, so the crystal may be unstable against one.", "The hull is built from a list of measured and predicted phases of these elements, in the same method. Most of those were relaxed by a learned potential and then loosely by DFT, which in a few left the potential's cell as it was.", "The energies of the metals with a U, and of O₂, F₂ and Cl₂, each have a shift that is fitted to measured formation enthalpies.", "The formation energy is relative to bcc K, fcc Ca, V's fitted energy and Cl₂'s fitted energy.", "Our list of phases has no other structure of this formula, so none was compared.", "Its gap is called direct or indirect in the zone of the magnetic cell, which is twice as large as the crystal's primitive cell and folds its bands.", "In our tests on five chlorides and bromides, the gap in r²SCAN with a U was up to 1.5 eV too narrow.", "r²SCAN+U+rVV10 can choose the wrong magnetic order, or give one to a crystal that really has none."], "structure": {"cell": {"a": 10.229}, "sites": [["K", "8c", 0.25, 0.25, 0.25], ["Ca", "4a", 0, 0, 0], ["V", "4b", 0.5, 0.5, 0.5], ["Cl", "24e", 0.259, 0, 0]], "relaxed_in": "r²SCAN+U+rVV10 (U = 1 eV on V)", "before_relaxation": {"source": "a calculated one from the Alexandria database", "space_group": "Fm-3m", "cell": {"a": 10.336}, "sites": [["K", "8c", 0.25, 0.25, 0.25], ["Ca", "4a", 0, 0, 0], ["V", "4b", 0.5, 0.5, 0.5], ["Cl", "24e", 0.2605, 0, 0]]}}, "values": {"formation_energy_eV_per_atom": -2.184, "energy_above_hull_meV_per_atom": 47, "band_gap_eV": 3.2, "gap_is_direct": true, "least_direct_gap_eV": 3.2, "density_g_per_cm3": 2.37, "volume_Å3_per_atom": 26.75, "magnetic_order": "antiferromagnetic", "kind_of_order_is_decided_in_this_method": true, "net_moment_μB_per_formula_unit": 0.0, "dimensions_of_bonding": 3, "is_polar": false, "nearest_neighbours_Å": {"V–Cl": 2.47, "Ca–Cl": 2.65, "K–Cl": 3.62}, "neighbours": {"K": "12 Cl at 3.62 Å [KCl₁₂ cuboctahedron]", "Ca": "6 Cl at 2.65 Å [CaCl₆ octahedron]", "V": "6 Cl at 2.47 Å [VCl₆ octahedron]", "Cl": "1 V at 2.47 Å, 1 Ca at 2.65 Å and 4 K at 3.62 Å"}, "lowest_mixture_of_other_formulas": [{"formula": "KCaCl3", "space_group": "Cmcm", "share_of_atoms": 0.5, "formation_energy_eV_per_atom": -2.567, "structure_is_by_analogy": true}, {"formula": "KVCl3", "space_group": "Pnma", "share_of_atoms": 0.5, "formation_energy_eV_per_atom": -1.897, "structure_is_by_analogy": true}], "energy_above_that_mixture_meV_per_atom": 47}, "notes_on_the_results": {"notes": ["Through its 6 Cl, Ca shares corners with 6 V. Through its 6 Cl, V shares corners with 6 Ca. That count leaves out K.", "Occupations of the d shells' natural orbitals, out of 1 for each spin, with U = 1 eV on V: V, majority 0.99 × 3, 0.15 × 2 and minority 0.13 × 2, 0.04 × 3."]}, "run_times": {"relaxation_and_ground_state": ["The learned potential PET-OMat, first guess at the structure, which DFT may not use (10 atoms): 7 s on 4 vCPUs (AMD EPYC).", "r²SCAN+U+rVV10 single point, 3 runs (spin-polarised): from 15 s (10 atoms, 4×4×4 k-mesh) to 69 s (20 atoms, 32 k-points, light settings) on 4 vCPUs (Intel Xeon), summing to 1.8 min.", "r²SCAN+U+rVV10 single point (20 atoms, 32 k-points, spin-polarised, light settings): 10 s on 16 vCPUs (Intel Xeon).", "r²SCAN+U+rVV10 relaxation, 4 runs (spin-polarised): from 6 s (10 atoms, 5×5×5 k-mesh, 2 steps) to 33 s (20 atoms, 108 k-points, 2 steps) on 16 vCPUs (Intel Xeon), summing to 61 s.", "r²SCAN+U+rVV10 single point (10 atoms, 4×4×4 k-mesh, light settings): 26 s on 4 vCPUs (Intel Xeon).", "r²SCAN+U+rVV10 single point with band energies, 2 runs (20 atoms, 108 k-points, spin-polarised): 18 s (bands at 10 k-points) and 40 s (bands at 29 k-points) on 16 vCPUs (Intel Xeon).", "Together these used 44 vCPU-minutes."]}}